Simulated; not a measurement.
{"formula": "ErPt2Sn", "space_group": "P6_3/mmc", "property": "Bader charges", "method": {"name": "r²SCAN, with Bader's analysis of the density", "program": "our DFT code", "known_error": "In our tests on ten compounds of lanthanides with 4f in the core, our DFT code's charge on the lanthanide was 0.03 to 0.08 e higher than VASP's, and no other element's differed by more."}, "notes": ["A Bader charge is not an oxidation state: in a salt it's usually smaller, and in an alloy it also counts how the atoms share the space.", "Our own script averages the atoms' charges, and gives any maximum of the density on a bond between two like atoms of a non-metal or metalloid to those atoms.", "Electrons between the atoms, as in an electride, count as an atom's unless the density has a maximum there.", "The values leave out spin–orbit coupling.", "The remaining notes are on the crystal's structure and ground state.", "Er is calculated as trivalent, with its 4f electrons held in the core, so their moment and levels are left out. Its PAW file is pslibrary's, regenerated with an added f projector that was set by agreement with VASP.", "The ground state's values with spin–orbit coupling are our DFT code's without it, plus the changes that VASP finds in r²SCAN, since our DFT code can't add it with our PAW files that hold 4f electrons in the core."], "values": {"mean_charges_e": {"Er": 1.77, "Pt": -1.21, "Sn": 0.65}, "mean_basin_volumes_Å3": {"Er": 14.8, "Pt": 22.9, "Sn": 18.7}}, "structure": {"cell": {"a": 4.506, "c": 9.004}, "sites": [["Er", "2c", "1/3", "2/3", 0.25], ["Pt", "4f", "1/3", "2/3", 0.5893], ["Sn", "2a", 0, 0, 0]], "relaxed_in": "r²SCAN", "starting_structure": "a measured one from the Crystallography Open Database"}, "ground_state": {"method": "r²SCAN", "program": "our DFT code", "energy_above_hull_meV_per_atom": 0, "magnetic_order_without_4f_moments": "none"}, "run_times": {"this_property": ["Our DFT code, r²SCAN single point with Bader charges (8 atoms, 726 k-points): 21 s on 4 vCPUs (AMD EPYC)."]}}